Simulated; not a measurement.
{"formula": "KHF2", "space_group": "I4/mcm", "property": "the electronic and static permittivities, Born charges and optical vibrations at Γ", "method": {"name": "the dielectric response, starting from the crystal as relaxed in PBE", "program": "our DFT code", "run_in": "PBE", "as_run": ["Our DFT code calculated the response to a field and the vibrations at Γ by perturbation theory in PBE, for the relaxed crystal."], "by_quantity": ["birefringence: PBE, of the electrons alone, at long wavelengths; in size", "refractive index: PBE, of the electrons alone, at long wavelengths"], "in_general": "Perturbation theory gives the electronic permittivity and, except in most magnets, the Born charges. Where it can't take the ground state's functional, another stands in. Harmonic vibrations give the ions' part. Against measurements, r²SCAN's electronic permittivity was typically 5% off (HSE06's 2%), at worst 31% high or 66% low, and the top frequency 3%. Across 120 crystals, r²SCAN's static permittivity was typically 4% off below 20, and 21% above. Our DFT code gives the electrons' response and force constants. A repeat uses VASP. Our own scripts take slopes where runs give only forces or Berry phases, impose symmetry and sum rules, find the modes, and apply Gonze and Lee's formulas."}, "notes": ["Our DFT code calculated the response to a field and the vibrations at Γ by perturbation theory in PBE, for the relaxed crystal."], "values": {"electronic_permittivity": 1.87, "static_permittivity": 7.1, "refractive_index": 1.369, "birefringence": 0.025, "lowest_optical_vibration_at_Γ_in_cm⁻¹": 100, "highest_vibration_at_Γ_without_the_longitudinal_shift_in_cm⁻¹": 1419, "highest_vibration_at_Γ_with_the_longitudinal_shift_in_cm⁻¹": 1722}, "structure": {"cell": {"a": 5.75, "c": 6.928}, "sites": [["K", "4a", 0, 0, 0.25], ["H", "4d", 0, 0.5, 0], ["F", "8h", 0.1414, 0.6414, 0]], "relaxed_in": "PBE", "starting_structure": "a measured one from the Crystallography Open Database"}, "notes_on_the_results": {"notes": ["Electronic permittivity ε∞, with the ions held: 1.90 in the plane of a and b and 1.83 along c, with a mean of 1.87. Well below the gap and above the vibrations, the mean gives a refractive index of 1.369, and the birefringence is 0.025, with the lower index for a field along c.", "Born charges in e, as means over directions: K +1.16, H +0.90 (principal values +0.31, +0.36 and +2.03), F −1.03 (principal values −1.52, −0.82 and −0.75).", "Static permittivity, with the ions free and the cell held: 7.83 in the plane of a and b and 5.68 along c, with a mean of 7.12. Of the 5.24 that the ions add to the mean, 3.01 comes from the vibration at 122 cm⁻¹ (kinetic energy 56% F and 44% K), 1.26 from that at 130 cm⁻¹ (50% K and 49% F) and 0.52 from that at 1419 cm⁻¹ (98% H). The polar vibrations' mean frequency, weighted by what each adds and taken over inverse squares, is 135 cm⁻¹.", "Optical vibrations at Γ, without the longitudinal shift, in cm⁻¹: 100, 102 (×2), 122* (×2), 124 (×2), 126, 130*, 145, 159* (×2), 176, 617, 625, 1207* (×2), 1216*, 1261, 1419* (×2). Those marked * are infrared-active. The lowest one's kinetic energy is 97% F, and the highest one's 98% H. With the field that a long polar wave brings, the highest frequency in any direction is 1722 cm⁻¹."]}, "run_times": {"this_calculation": ["Our DFT code, PBE DFPT Γ-point phonons, permittivity and Born charges with their ground state (8 atoms, 72 k-points): 39 s on 4 vCPUs (Intel Xeon)."]}}